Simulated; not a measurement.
{"formula": "Sr2MnHfSe5", "space_group": "Cmc2_1", "property": "relaxed structure and formation energy", "method": {"name": "r²SCAN+rVV10", "program": "dft"}, "notes": ["A learned potential took the relaxation's first steps, and DFT finished it. No distortion of lower symmetry was looked for, except any that an order of spins or orbitals brings, so the crystal may be unstable against one.", "The values with spin–orbit coupling rest on a further run, with no atom moved and the spins started along c. All the others leave it out.", "The hull is built from a list of measured and predicted phases of these elements, in the same method. Most of those were relaxed by a learned potential and then loosely by DFT, which in a few left the potential's cell as it was.", "In our tests the cohesive energies of 22 transition metals missed by 0.4 eV per atom on average, and a compound carries its elements' errors in proportion.", "A label such as Sr1 counts that element's sites, in the structure's order.", "Our list of phases has no other structure of this formula, so none was compared.", "Its gap is called direct or indirect in the zone of the magnetic cell, which is twice as large as the crystal's primitive cell and folds its bands.", "Without a U, the gap in r²SCAN+rVV10 of a compound with moments on an open d shell can be several times too narrow.", "r²SCAN+rVV10 can choose the wrong magnetic order, or give one to a crystal that really has none."], "structure": {"cell": {"a": 4.048, "b": 17.795, "c": 12.902}, "sites": [["Sr", "4a", 0, 0.1047, 0], ["Sr", "4a", 0, 0.1262, 0.364], ["Mn", "4a", 0, 0.4401, 0.2342], ["Hf", "4a", 0, 0.211, 0.6542], ["Se", "4a", 0, 0.0618, 0.6225], ["Se", "4a", 0, 0.2808, 0.0139], ["Se", "4a", 0, 0.3016, 0.297], ["Se", "4a", 0, 0.3574, 0.6757], ["Se", "4a", 0, 0.5015, 0.4028]], "relaxed_in": "r²SCAN+rVV10", "before_relaxation": {"source": "a calculated one from the Alexandria database", "space_group": "Cmc2_1", "cell": {"a": 4.087, "b": 18.07, "c": 12.988}, "sites": [["Sr", "4a", 0, 0.1058, 0], ["Sr", "4a", 0, 0.1242, 0.3612], ["Mn", "4a", 0, 0.4338, 0.2344], ["Hf", "4a", 0, 0.2098, 0.6513], ["Se", "4a", 0, 0.0624, 0.6217], ["Se", "4a", 0, 0.2816, 0.0116], ["Se", "4a", 0, 0.2998, 0.2951], ["Se", "4a", 0, 0.3554, 0.6736], ["Se", "4a", 0, 0.4993, 0.399]]}}, "values": {"formation_energy_eV_per_atom": -1.754, "energy_above_hull_meV_per_atom": 29, "cohesive_energy_eV_per_atom": 4.82, "band_gap_eV": 0.92, "gap_is_direct": false, "least_direct_gap_eV": 1.0, "density_g_per_cm3": 5.74, "volume_Å3_per_atom": 25.81, "magnetic_order": "antiferromagnetic", "kind_of_order_is_decided_in_this_method": true, "net_moment_μB_per_formula_unit": 0.0, "formation_energy_with_spin_orbit_eV_per_atom": -1.752, "band_gap_with_spin_orbit_eV": 0.86, "dimensions_of_bonding": 3, "is_polar": true, "nearest_neighbours_Å": {"Mn–Se": 2.44, "Hf–Se": 2.62, "Sr–Se": 3.04}, "neighbours": {"Sr1": "8 Se at 3.04 to 3.71 Å", "Sr2": "8 Se at 3.04 to 3.53 Å", "Mn": "4 Se (1 at 2.44, 2 at 2.48 and 1 at 2.59 Å) [MnSe₄, with angles of 98, 100, 109 and 122°]", "Hf": "6 Se at 2.62 to 2.75 Å [HfSe₆ octahedron, angles 84 to 96°]", "Se1": "2 Mn at 2.48 Å, 1 Hf at 2.69 Å and 2 Sr at 3.36 and 3.53 Å", "Se2": "2 Hf at 2.72 Å (96° apart) and 3 Sr (1 at 3.14 and 2 at 3.25 Å)", "Se3": "1 Mn at 2.59 Å, 2 Hf at 2.75 Å and 3 Sr (1 at 3.24 and 2 at 3.71 Å)", "Se4": "1 Hf at 2.62 Å and 4 Sr (2 at 3.11 and 2 at 3.18 Å)", "Se5": "1 Mn at 2.44 Å and 4 Sr at 3.04 Å"}, "shortest_distances_of_other_pairs_Å": {"Mn–Hf": 3.52}, "lowest_mixture_of_other_formulas": [{"formula": "SrSe", "space_group": "Fm-3m", "share_of_atoms": 0.444, "formation_energy_eV_per_atom": -2.388, "structure_is_from": "the Materials Project"}, {"formula": "HfSe2", "space_group": "P-3m1", "share_of_atoms": 0.333, "formation_energy_eV_per_atom": -1.545, "structure_is_from": "the Materials Project"}, {"formula": "MnSe", "space_group": "P6_3/mmc", "share_of_atoms": 0.222, "formation_energy_eV_per_atom": -0.93, "structure_is_from": "the Materials Project"}], "energy_above_that_mixture_meV_per_atom": 29}, "notes_on_the_results": {"notes": ["Through its 8 Se, Sr1 shares faces with 3 Sr, edges with 3 Sr, 2 Mn and 3 Hf, and corners with 4 Sr, 2 Mn and 3 Hf. Through its 8 Se, Sr2 shares faces with 3 Sr and 1 Hf, edges with 3 Sr and 2 Hf, and corners with 4 Sr, 5 Mn and 2 Hf. Through its 4 Se, Mn shares edges with 2 Sr and 2 Hf, and corners with 7 Sr and 2 Mn (Mn–Se–Mn 109°). Through its 6 Se, Hf shares a face with 1 Sr, edges with 5 Sr, 2 Mn and 2 Hf, and corners with 5 Sr.", "The formation energy is relative to fcc Sr (ferromagnetic in r²SCAN+rVV10, unlike the real metal; the moments lower that metal by about 8 meV per Sr atom), antiferromagnetic δ-Mn (lower in r²SCAN+rVV10 than its usual form), hcp Hf and trigonal Se."], "on_the_method": {"known_error": "On compounds with a large volume per atom in our tests, it missed measured formation enthalpies by 0.06 eV per atom and volumes by 1.7% on average. Its competing phases and elements may have used any of our builds. Put on one zero, their energies agreed within 0.13 meV per atom in nine of ten, but about one magnetic run in fifty ended in another state."}}, "run_times": {"relaxation_and_ground_state": ["The learned potential PET-OMat, first guess at the structure, which DFT may not use (18 atoms): 11 s on 4 vCPUs (AMD EPYC).", "r²SCAN+rVV10 single point (18 atoms, 20 k-points, spin-polarised): 25 s on 4 vCPUs (AMD EPYC).", "r²SCAN+rVV10 single point, 14 runs (spin-polarised): from 19 s (18 atoms, 81 k-points, light settings) to 92 s (36 atoms, 40 k-points, light settings) on 16 vCPUs (AMD EPYC), summing to 12 min.", "r²SCAN+rVV10 relaxation, 2 runs (spin-polarised): 65 s (36 atoms, 24 k-points, 5 steps) and 68 s (18 atoms, 81 k-points, 7 steps) on 16 vCPUs (AMD EPYC).", "r²SCAN+rVV10 single point with band energies, 3 runs (36 atoms, spin-polarised): from 64 s (12 k-points, bands at 14 k-points) to 4.6 min (48 k-points, bands at 79 k-points) on 16 vCPUs (AMD EPYC), summing to 8.1 min.", "r²SCAN+rVV10+SOC single point with band energies (36 atoms, 12 k-points, bands at 14 k-points): 2.9 min on 16 vCPUs (AMD EPYC).", "Together these used 6.7 vCPU-hours."]}}